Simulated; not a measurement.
{"formula": "Ba2Zn(BO3)2", "space_group": "R-3m", "property": "refractive index and optical absorption", "method": {"name": "r²SCAN by independent particles, moved to HSE06's gap, without excitons, local fields, phonons or spin–orbit coupling", "program": "dft", "known_error": "In our tests on 54 crystals with direct gaps over 1.2 eV, it missed the refractive index measured below the gap by 3% on average, while Abbe numbers were about a quarter too high, and absorption near the edge was often only half the measured."}, "notes": ["The remaining notes are on the crystal's structure and ground state.", "The gap in r²SCAN is typically 20 to 30% too narrow, by our tests."], "caution": "The crystal's structure or ground state is in some doubt; see the notes after the results.", "values": {"refractive_index_at_long_wavelengths": 1.82, "electronic_permittivity": 3.3, "refractive_index_at_589_nm": 1.84, "refractive_index_at_589_nm_by_polarisation": {"across c": 1.87, "along c": 1.78}, "birefringence_at_long_wavelengths": 0.085, "birefringence_at_589_nm": 0.089, "abbe_number": 58, "onset_of_direct_absorption_at_1_per_μm_eV": 6.32, "onset_above_band_gap_eV": 0.66, "onset_of_direct_absorption_at_10_per_μm_eV": 7.49, "direct_absorption_at_589_nm_per_μm": 0, "efficiency_of_an_ideal_solar_cell_0.5_μm_thick_by_direct_absorption_percent": 0.0}, "structure": {"cell": {"a": 5.361, "c": 16.569}, "sites": [["Ba", "6c", 0, 0, 0.2239], ["Zn", "3a", 0, 0, 0], ["B", "6c", 0, 0, 0.4107], ["O", "18h", 0.1493, 0.8507, 0.5893]], "relaxed_in": "r²SCAN", "starting_structure": "a calculated one from the Open Quantum Materials Database"}, "ground_state": {"method": "r²SCAN", "program": "dft", "energy_above_hull_meV_per_atom": 22, "magnetic_order": "none"}, "notes_on_the_results": {"notes": ["Every transition is moved up by 1.16 eV, which makes the least direct gap 5.66 eV, as in HSE06. That is also its band gap.", "The transition across r²SCAN's least direct gap, at Γ, is forbidden or nearly so: its Kane energy 2|p|²/m is under 0.01 eV. The first transition at that point whose mean Kane energy is 1 eV or more lies 0.64 eV higher.", "Direct absorption that is under 1 per μm, but can still matter in a thick piece, begins at the least direct gap of 5.66 eV.", "Some polarisation reaches 1 per μm at 6.30 eV, and at 7.26 eV all of them do, a spread of 0.96 eV. By axis, it is first reached at 6.30 eV across c and 7.26 eV along c.", "Up to 13 eV, the mean ε₂, smoothed, has peaks of 4.5 at 9.1 eV and 3.8 at 11.3 eV.", "The onsets share the error of HSE06's gap. In our tests on crystals other than halides to which it gave 4 to 6 eV, HSE06 missed 14 measured band gaps by 0.4 eV on average, nearly always too narrow, and 28 edges of absorption by as much, either way.", "The remaining notes are on the crystal's structure and ground state.", "The crystal lies 22 meV per atom above another structure of this formula, in space group Pca2_1."]}, "run_times": {"this_property": ["HSE06 single point with band energies (11 atoms, 50 k-points, bands at 2 k-points): 11 s on 16 vCPUs (AMD EPYC).", "r²SCAN single point with independent-particle optics, 2 runs (11 atoms, 128 k-points): 8 s (1 k-point for the optics, 29 empty bands) and 2.5 min (42 empty bands) on 4 vCPUs (AMD EPYC).", "Together these used 14 vCPU-minutes."]}}